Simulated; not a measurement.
{"step": "Si(CH3)(N(CH3)2)* → N(CH3)2* + SiCH3*", "face": "W(110)", "about": "Part of a network of reactions for the thermal atomic layer deposition of W on itself. The slab was cut from the crystal at rev-vdW-DF2's lattice (a = 3.172 Å), and is 6.7 Å thick, with its lowest 50% of atoms held. In rev-vdW-DF2's tests of this slab with Cl, CO and an adatom, a finer k-mesh than the energies' moved an energy of adsorption by up to 0.04 eV (2.1%), a wider cell (where the site was the same) by 0.010 eV (0.5%), and more held layers by 0.02 eV (0.8%), where the percentages are of those energies' mean size.", "method": "Plane-wave PAW DFT in our DFT code. rev-vdW-DF2 made the structures and vibrations, from starts that learned potentials proposed, and r²SCAN+rVV10, optB88-vdW and RPBE are single points on those structures. optB88-vdW is close kin to rev-vdW-DF2, so their agreement shows little, and RPBE has no dispersion, so it binds large fragments too weakly. A star marks what is adsorbed. Each fragment is alone in its cell on a clean face, where a film that grows is crowded and rough. Energies are electronic, with no zero-point energy unless they say so. The slab is W64, with its lowest 32 atoms held, in a cell of 1.14 nm² by 25 Å, with a dipole correction. Its k-mesh is 3×3 for structures and 3×3 for energies, which are extrapolated from a Gaussian smearing of 0.2 eV. Each energy had a search for lower electronic states. rev-vdW-DF2's also tested for a magnet, and the other methods have spin only where it found one. Wavenumbers are with the slab held still, so by the reduced mass the stretch of a bond to one of its atoms is too low, by up to about half where that atom is much the lighter. Reactants and products are each at their lowest found, and apart, from runs that aren't among those timed here. Atoms count as bonded within 1.22 times the sum of their covalent radii plus 0.1 Å, and hollows of different stacking aren't told apart.", "search": "The learned potential PET-MAD began 54 scans and 120 guesses with the bonds half made, and refined the lowest, which it also tried at 72 other places. Another learned potential climbed from 32 copies of the lowest tops. DFT tried 1 of the lowest paths, and a lower one may exist. Moves between sites and conformers are taken to be faster than the step. One calculator jumped between all these structures, which is the likely cause of any warning on its trajectory's energy. This is a second and harder search, whose top is given in place of the first one's.", "known_errors": ["Against 15 barriers of small molecules on Ru, Rh, Ir and NiAl, derived from measurements (three are those of functionals that match molecular beams, one of them RPBE), the mean absolute error was 0.41 eV (46% of the mean size) in rev-vdW-DF2, 0.50 (55%) in r²SCAN+rVV10, 0.35 (39%) in optB88-vdW and 0.16 (18%) in RPBE. On average rev-vdW-DF2 put the 7 from the gas 0.56 eV (77%) too low, the 5 splittings on the surface 0.29 eV (31%) too low and the 3 recombinations 0.28 eV (22%) too high. In rev-vdW-DF2, 29 differences between them of over 0.2 eV (0.87 on average) were 58% off, and 86% had the right sign. So rev-vdW-DF2 missed our pass mark (0.2 eV and 25%, with differences under 50% off and 85% right in sign). RPBE met it. Trends between faces are barely tested. No measured case had a halogen, a precursor or a large ligand, or was on Mo or a silicide.", "A random 162 steps were searched again on PET-MAD alone, about three times as hard and from another seed. In rev-vdW-DF2 its top was over 0.1 eV lower (about 14% of a typical barrier) in 24, and that much higher in 11. Only 10 of the lower ones were converged saddles that lead to the products, and those were at most 0.5 eV lower.", "As a test of the program alone, VASP made r²SCAN+rVV10 single points on the same structures for 1099 steps of smaller fragments without spin. Its barriers differed from our DFT code's by a mean 0.004 eV (0.6% of their mean size), and by at most 0.03."], "outcome": "The top is a saddle that was converged on DFT's forces, with a negative curvature along its mode. DFT relaxations from its two sides gave the structures before and after it. Those could stop at 0.05 eV/Å, so either may be a shelf and no true minimum.", "top_above_the_reactants_eV": {"rev-vdW-DF2": 0.21, "r²SCAN+rVV10": 0.21, "optB88-vdW": 0.22, "RPBE": 0.18, "range": "0.04 eV, 20% of their mean size (0.01 eV without RPBE)"}, "reaction_energy_eV": {"rev-vdW-DF2": -0.53, "r²SCAN+rVV10": -0.64, "optB88-vdW": -0.49, "RPBE": -0.55, "range": "0.15 eV, 27% of their mean size (0.15 eV without RPBE)", "signs": "agree"}, "rates": {"about": "By transition-state theory, at kT/h over the highest in free energy of the top and the two sides, with no tunnelling, diffusion or count of equivalent paths. Where two fragments meet, a constant is per site, and is to be multiplied by both coverages. The adsorbate's atoms vibrate harmonically on a rigid slab, with imaginary modes and those under 50 cm⁻¹ raised to that, which understates the entropy of what is loosely bound.", "°C": [200, 300, 400], "forward": {"rev-vdW-DF2_zero_point_change_to_the_top_eV": -0.04, "rev-vdW-DF2_prefactor_over_the_top_at_300_°C_per_s": "7.8e+12", "log10_rate_constant_per_s": {"rev-vdW-DF2": [11.0, 11.4, 11.6], "r²SCAN+rVV10": [11.0, 11.4, 11.6], "optB88-vdW": [10.9, 11.3, 11.6], "RPBE": [11.3, 11.6, 11.8], "range": [0.4, 0.3, 0.2], "range_without_RPBE": [0.1, 0.1, 0.0]}}, "backward": {"rev-vdW-DF2_zero_point_change_to_the_top_eV": 0.02, "rev-vdW-DF2_prefactor_over_the_top_at_300_°C_per_s": "1.4e+12", "log10_rate_constant_per_s": {"rev-vdW-DF2": [4.1, 5.5, 6.5], "r²SCAN+rVV10": [2.9, 4.5, 5.7], "optB88-vdW": [4.5, 5.8, 6.7], "RPBE": [4.2, 5.5, 6.5], "range": [1.6, 1.3, 1.0], "range_without_RPBE": [1.6, 1.3, 1.0]}}}, "in_rev-vdW-DF2": {"apart": {"Si(CH3)(N(CH3)2)*": "Si to 4 W; N to 1 W", "N(CH3)2*": "N to 2 W", "SiCH3*": "Si to 4 W"}, "along_the_path": {"before": {"eV_against_the_top_on_the_structures_mesh": -0.22, "parting_Si5–N6_Å": 1.91, "bonded": "Si to 4 W; N to 1 W"}, "top": {"eV_against_the_top_on_the_structures_mesh": 0.0, "parting_Si5–N6_Å": 2.56, "bonded": "Si to 4 W; N to 1 W"}, "after": {"eV_against_the_top_on_the_structures_mesh": 0.0, "parting_Si5–N6_Å": 2.76, "bonded": "Si to 4 W; N to 1 W"}}, "at_the_top": {"bonds_to_the_slab_Å": {"Si5–W(s)": [2.48, 2.48, 2.74, 2.87], "N6–W(s)": [2.06]}, "own_bonds_Å": {"C1–Si5": 1.89, "N6–C7": 1.46, "N6–C11": 1.46}, "bader_charge_e": -0.46, "bader_charges_e": {"C1": -0.7, "Si5": 0.59, "N6": -1.09, "C7": 0.31, "C11": 0.31}, "work_function_eV": {"clean": 5.02, "with_it": 4.22}, "d_band_centre_of_the_bonded_atoms_when_clean_eV": 0.0, "largest_move_of_a_slab_atom_Å": 0.28, "wavenumbers_cm-1": "51i 66 88 108 111 155 180 207 222 241 264 284 297 323 537 692 737 748 909 1010 1048 1088 1117 1183 1211 1365 1383 1393 1394 1399 1418 1419 1434 2839 2841 2914 2915 2945 2963 2964 3026 3032", "structure_Å": "C1 0.00 0.00 3.70; H2 0.84 0.53 4.16; H3 -0.12 -0.98 4.17; H4 -0.92 0.58 3.87; Si5 0.24 -0.16 1.84; N6 2.28 -1.61 2.32; C7 1.88 -2.79 3.08; H8 1.73 -2.55 4.14; H9 0.94 -3.21 2.67; H10 2.66 -3.58 3.02; C11 3.26 -0.84 3.08; H12 3.36 0.18 2.68; H13 4.26 -1.33 3.03; H14 2.97 -0.78 4.15; W(s) -0.73 -1.52 0.00; W(s) -1.59 1.14 0.05; W(s) 2.07 -1.46 0.28; W(s) 1.20 1.20 0.00"}}, "run_times": ["a search for a fragment's poses with the learned potential PET-MAD (78 atoms): 994 s on 16 vCPUs (Intel Xeon 6975P-C).", "a search for a step's saddles with the learned potential PET-MAD (78 atoms): 1,383 s on 16 vCPUs (Intel Xeon 6975P-C).", "rev-vdW-DF2 search for a saddle and its ends in our DFT code, with the learned potential PET-MAD choosing the steps (78 atoms): 5,799 s on 16 vCPUs (Intel Xeon 6975P-C).", "rev-vdW-DF2 relaxation of a slab in our DFT code (64 atoms): 78 s on 16 vCPUs (Intel Xeon).", "rev-vdW-DF2 single point on a slab in our DFT code, with a search for lower electronic states, 3 runs (64 to 78 atoms): 122 to 624 s each on 16 vCPUs (AMD EPYC, AMD EPYC 9755, Intel Xeon).", "r²SCAN+rVV10 single point on a slab in our DFT code, with a search for lower electronic states, 2 runs (64 to 78 atoms): 151 to 313 s each on 16 vCPUs (AMD EPYC, AMD EPYC 9755).", "optB88-vdW single point on a slab in our DFT code, with a search for lower electronic states, 2 runs (64 to 78 atoms): 45 to 90 s each on 16 vCPUs (AMD EPYC, Intel Xeon 6975P-C).", "RPBE single point on a slab in our DFT code, with a search for lower electronic states, 2 runs (64 to 78 atoms): 29 to 89 s each on 16 vCPUs (AMD EPYC, AMD EPYC 9755).", "searches for saddles and their ends with a learned potential, and not DFT (78 atoms): 23 s on one shared H100.", "rev-vdW-DF2 force constants of an adsorbate by finite differences in our DFT code, 3 runs (78 atoms): 948 to 1,689 s each on 16 vCPUs (AMD EPYC 9755, Intel Xeon 6975P-C)."]}